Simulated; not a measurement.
{"formula": "AcGa3(BO3)4", "space_group": "R32", "property": "Bader charges", "method": {"name": "r²SCAN, with Bader's analysis of the density", "program": "our DFT code", "known_error": "In our tests on over 100 crystals, our DFT code's and VASP's mean charges of an element differed by 0.01 e in the median, and by about 0.3 e at most, in perchlorates, where our DFT code's match a calculation with all the electrons."}, "notes": ["A Bader charge is not an oxidation state: in a salt it's usually smaller, and in an alloy it also counts how the atoms share the space.", "Our own script averages the atoms' charges, and gives any maximum of the density on a bond between two like atoms of a non-metal or metalloid to those atoms.", "The values leave out spin–orbit coupling.", "The remaining notes are on the crystal's structure and ground state.", "The gap in r²SCAN is typically 20 to 30% too narrow, by our tests."], "structure": {"cell": {"a": 9.578, "c": 7.645}, "sites": [["Ga", "9d", 0.5538, 0, 0], ["Ac", "3a", 0, 0, 0], ["B", "3b", 0, 0, 0.5], ["B", "9e", 0.4413, 0, 0.5], ["O", "9e", 0.5876, 0, 0.5], ["O", "9e", 0.8545, 0, 0.5], ["O", "18f", 0.0297, 0.2206, 0.1944]], "relaxed_in": "r²SCAN", "starting_structure": "a calculated one from the Alexandria database"}, "values": {"mean_charges_e": {"Ga": 2.09, "Ac": 2.36, "B": 2.42, "O": -1.52}, "mean_basin_volumes_Å3": {"Ga": 7.0, "Ac": 19.7, "B": 1.5, "O": 13.0}}, "ground_state": {"method": "r²SCAN", "program": "our DFT code", "energy_above_hull_meV_per_atom": 34, "magnetic_order": "none"}, "run_times": {"this_property": ["Our DFT code, r²SCAN single point with Bader charges (20 atoms, 6×6×6 k-mesh): 62 s on 4 vCPUs (Intel Xeon)."]}}